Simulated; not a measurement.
{"formula": "Zr2RhGa2", "space_group": "P4/mbm", "property": "electric field gradients and quadrupole couplings", "method": {"name": "r²SCAN", "program": "dft", "known_error": "In our tests on 74 crystals, 83 quadrupole couplings of various elements lay typically 10% from the measured ones, and within 25% four times in five, though small ones can be far off."}, "notes": ["The gradients are for atoms at rest. Vzz is the tensor's principal value of largest size. A coupling is the size of eQVzz/h, for the isotope's tabulated quadrupole moment Q (Stone, IAEA, INDC(NDS)-0833, 2021)."], "caution": "Some of these results are doubtful; see the notes after them.", "structure": {"cell": {"a": 6.608, "c": 4.035}, "sites": [["Zr", "4g", 0.1725, 0.6725, 0], ["Rh", "2b", 0, 0, 0.5], ["Ga", "4h", 0.366, 0.866, 0.5]], "relaxed_in": "r²SCAN", "starting_structure": "a calculated one from the Alexandria database"}, "values": {"sites": {"Zr": {"Vzz_1e21_V_per_m2": -6.2, "asymmetry": 0.22, "isotope": "91Zr", "quadrupole_coupling_size_MHz": 26.4, "highest_NQR_line_MHz": 7.85}, "Rh": {"Vzz_1e21_V_per_m2": 3.49, "asymmetry": 0.0}, "Ga": {"Vzz_1e21_V_per_m2": 2.49, "asymmetry": 0.43, "Vzz_axis": "at right angles to c (towards a neighbouring Ga)", "isotope": "69Ga", "quadrupole_coupling_size_MHz": 10.3, "highest_NQR_line_MHz": 5.3}}}, "ground_state": {"method": "r²SCAN", "program": "dft", "energy_above_hull_meV_per_atom": 39, "magnetic_order": "none"}, "notes_on_the_results": {"notes": ["By Löwdin's projections, Ga's p orbital along the axis of Vzz holds 0.79 electrons, and the two across it 0.89 each on average. These counts move charge from anions to cations, so they compare only between sites with like neighbours, and to about 0.03 electron. In our tests an imbalance of under 0.2 electron followed the gradient poorly.", "At Zr and Rh, a coarser mesh of k-points may change the gradient by up to a quarter, or by 0.04 × 10²¹ V/m² where it is small."]}, "run_times": {"this_property": ["r²SCAN single point with electric field gradients (10 atoms, 2,268 k-points): 18 s on 16 vCPUs (AMD EPYC).", "r²SCAN single point with electric field gradients (10 atoms, 1,078 k-points): 29 s on 4 vCPUs (AMD EPYC).", "r²SCAN single point (10 atoms, 504 k-points): 27 s on 4 vCPUs (AMD EPYC).", "Together these used 8.5 vCPU-minutes."]}}